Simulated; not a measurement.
{"material": "amorphous P₀.₆Si₀.₄O₁.₆₇N₀.₄₂ on Si", "family": "amorphous insulators on silicon, germanium and other cubic channels", "design": {"channel": "Si", "host": "P", "guest": "Si", "share": 0.4, "nitrogen": 0.2}, "what": "one periodic stack of amorphous P₀.₆Si₀.₄O₁.₆₇N₀.₄₂ and Si(001), with two interfaces", "formula": "N20O78P24Si104", "method": "A stack is periodic, with two abrupt interfaces on Si(001), and has no native oxide, interlayer, hydrogen or fixed charge. The insulator has just enough extra anions to take the electrons of the faces' cut bonds. The insulator was melted and quenched between the faces by the learned potential PET-MAD, with every mass set to 25 u, under restraints that keep the channel whole, its back bonds free of anions, the anions apart and the film unpolarised. Then r²SCAN relaxed it for up to about eight steps at one k-point, with the channel's inner planes held, and lined up the two sides by the potentials at their atoms. The insulator's edges are medians over 4 cells of the glass alone, which PET-MAD quenched and r²SCAN relaxed. They are from PBE0 with 1/ε∞ of exact exchange, in one snapshot of PET-MAD's zero-point and 300 K vibrations. The channel's edges are HSE06's at r²SCAN's lattice, with the valence edge raised as spin–orbit coupling raises r²SCAN's. The code is our DFT code, but for the channel's lattice and spin–orbit shift and the glass's ε∞, which are VASP's.", "check_against_measurements": {"summary": "This method failed its check, against internal photoemission from one group on 12 channels and photoemission from seven groups on silicon. Between channels, a change in the insulator's conduction edge over the channel's valence edge was 0.68 eV off (root mean square), where 0.5 was allowed and predicting no change gives 0.70. A change of insulator was 0.69 eV off for electrons, against 0.64, and 0.87 for holes, against 0.92. Without silica, both were about twice as far off as predicting no change. Against internal photoemission, the conduction edges of insulators other than silica lay 0.5 eV too low on silicon, on average, and 0.5 eV too high on germanium. Barriers for holes were 0.7 eV too high on average, and Al₂O₃'s and HfO₂'s on silicon 0.9 to 2.3 eV too high. Nine of the alloy channels weren't compared, SiGe among them. The channel's gap, which the barrier for electrons subtracts, is unchecked, as are the density, the permittivity and the bonds.", "properties": {}}, "caveats": ["The potential feels no long-range field, and it sets where the ions near the interface end up, and so the interface's dipole. Melting eight pairs again in r²SCAN moved their mean barriers by up to 0.7 eV, and the standard errors leave that out.", "A stack has a gap if r²SCAN gives it over 0.3 eV at its one k-point. The others are averaged in, and the mean is unsound if they are the majority.", "By our own rule, a cell is partly crystallised if its cations' strongest Bragg peak is over half a perfect crystal's. Glassy ones have 0.15 to 0.4 of it, and some lie between.", "The hybrid's gaps of these glasses can miss those of real films by about 2 eV either way. Silica's is 9.9 eV against a measured 8.9 (Afanas'ev and Stesmans, 2000)."], "this_stack": {"electron_barrier_ev": null, "hole_barrier_ev": null, "r2scan_gap_at_one_k_point_ev": 0.084}, "mean_of_all_stacks": {"electron_barrier_ev": null, "hole_barrier_ev": null, "percent_with_a_gap": 20.0}, "partly_crystallised": false, "strongest_bragg_peak_of_the_cations": 0.222, "mean_atom_of_the_channel_faces": {"bonds_to_insulator_anions": 2.0, "bonds_to_insulator_cations": 0.062, "bonds_along_the_face": 0.125, "share_with_under_four_bonds": 0.0}, "largest_force_left_ev_angstrom": 0.144, "quench_ps": 13.8, "structure_from_learned_potential": {"lattice_angstrom": [[10.88, 0.0, 0.0], [0.0, 10.88, 0.0], [0.0, 0.0, 32.459]], "sites_fractional": [["Si", 0.0336, 0.0268, 0.4206], ["Si", 0.2519, 0.2156, 0.4186], ["Si", 0.9684, 0.4618, 0.4242], ["Si", 0.2525, 0.7494, 0.4109], ["Si", 0.5498, 0.0446, 0.4239], ["Si", 0.7482, 0.2657, 0.4152], ["Si", 0.5079, 0.5667, 0.4371], ["Si", 0.7402, 0.7359, 0.4181], ["Si", 0.1282, 0.3663, 0.3836], ["Si", 0.3861, 0.1092, 0.3768], ["Si", 0.1218, 0.8799, 0.3758], ["Si", 0.3849, 0.6141, 0.3772], ["Si", 0.6416, 0.368, 0.3656], ["Si", 0.8788, 0.1274, 0.3805], ["Si", 0.6346, 0.886, 0.3801], ["Si", 0.8821, 0.6189, 0.3803], ["Si", 0.0023, 0.2516, 0.3369], ["Si", 0.2531, 0.9969, 0.3341], ["Si", 0.9988, 0.748, 0.3362], ["Si", 0.2487, 0.493, 0.3377], ["Si", 0.4963, 0.2475, 0.3342], ["Si", 0.7567, 0.0034, 0.3361], ["Si", 0.5027, 0.7559, 0.3371], ["Si", 0.7575, 0.5104, 0.3333], ["Si", 0.125, 0.125, 0.2933], ["Si", 0.375, 0.375, 0.2933], ["Si", 0.125, 0.625, 0.2933], ["Si", 0.375, 0.875, 0.2933], ["Si", 0.625, 0.125, 0.2933], ["Si", 0.875, 0.375, 0.2933], ["Si", 0.625, 0.625, 0.2933], ["Si", 0.875, 0.875, 0.2933], ["Si", 0.0, 0.0, 0.2514], ["Si", 0.25, 0.25, 0.2514], ["Si", 0.0, 0.5, 0.2514], ["Si", 0.25, 0.75, 0.2514], ["Si", 0.5, 0.0, 0.2514], ["Si", 0.75, 0.25, 0.2514], ["Si", 0.5, 0.5, 0.2514], ["Si", 0.75, 0.75, 0.2514], ["Si", 0.125, 0.375, 0.2095], ["Si", 0.375, 0.125, 0.2095], ["Si", 0.125, 0.875, 0.2095], ["Si", 0.375, 0.625, 0.2095], ["Si", 0.625, 0.375, 0.2095], ["Si", 0.875, 0.125, 0.2095], ["Si", 0.625, 0.875, 0.2095], ["Si", 0.875, 0.625, 0.2095], ["Si", 0.0, 0.25, 0.1676], ["Si", 0.25, 0.0, 0.1676], ["Si", 0.0, 0.75, 0.1676], ["Si", 0.25, 0.5, 0.1676], ["Si", 0.5, 0.25, 0.1676], ["Si", 0.75, 0.0, 0.1676], ["Si", 0.5, 0.75, 0.1676], ["Si", 0.75, 0.5, 0.1676], ["Si", 0.125, 0.125, 0.1257], ["Si", 0.375, 0.375, 0.1257], ["Si", 0.125, 0.625, 0.1257], ["Si", 0.375, 0.875, 0.1257], ["Si", 0.625, 0.125, 0.1257], ["Si", 0.875, 0.375, 0.1257], ["Si", 0.625, 0.625, 0.1257], ["Si", 0.875, 0.875, 0.1257], ["Si", 0.9919, 0.0053, 0.0851], ["Si", 0.251, 0.2527, 0.0842], ["Si", 0.0007, 0.4934, 0.0862], ["Si", 0.2485, 0.7595, 0.0826], ["Si", 0.4985, 0.9994, 0.0816], ["Si", 0.7432, 0.2506, 0.0804], ["Si", 0.4902, 0.5008, 0.0799], ["Si", 0.7699, 0.7368, 0.0839], ["Si", 0.1246, 0.3781, 0.0437], ["Si", 0.362, 0.1284, 0.0389], ["Si", 0.1236, 0.8957, 0.0425], ["Si", 0.3595, 0.6339, 0.037], ["Si", 0.6107, 0.3681, 0.035], ["Si", 0.8653, 0.115, 0.0392], ["Si", 0.6379, 0.8622, 0.0478], ["Si", 0.9001, 0.6031, 0.0356], ["Si", 0.0236, 0.2241, 0.0078], ["Si", 0.1814, 0.067, 0.0025], ["Si", 0.024, 0.7918, 0.9902], ["Si", 0.1783, 0.5476, 0.0005], ["Si", 0.4763, 0.2347, 0.9898], ["Si", 0.7765, 0.9462, 0.9995], ["Si", 0.5293, 0.7382, 0.0028], ["Si", 0.7251, 0.52, 0.9991], ["Si", 0.0233, 0.9067, 0.7641], ["Si", 0.7235, 0.9908, 0.5484], ["O", 0.0067, 0.6787, 0.8609], ["P", 0.0603, 0.7056, 0.8208], ["Si", 0.7845, 0.295, 0.6252], ["O", 0.342, 0.007, 0.8497], ["O", 0.912, 0.3242, 0.6035], ["O", 0.9369, 0.1151, 0.8601], ["O", 0.7583, 0.3887, 0.6659], ["O", 0.2576, 0.4133, 0.7666], ["N", 0.1453, 0.6999, 0.671], ["O", 0.6765, 0.3415, 0.5928], ["O", 0.8812, 0.8399, 0.9884], ["N", 0.1251, 0.8729, 0.7296], ["O", 0.1998, 0.2578, 0.7175], ["P", 0.6527, 0.0723, 0.6576], ["Si", 0.6455, 0.2937, 0.814], ["O", 0.0953, 0.2591, 0.7865], ["Si", 0.3329, 0.7461, 0.8169], ["Si", 0.2183, 0.5027, 0.8037], ["Si", 0.5022, 0.2839, 0.4621], ["O", 0.6602, 0.123, 0.5534], ["O", 0.1661, 0.1735, 0.8577], ["O", 0.3654, 0.8311, 0.4358], ["O", 0.7026, 0.9698, 0.956], ["O", 0.5102, 0.1084, 0.9636], ["O", 0.3875, 0.8056, 0.7765], ["N", 0.6701, 0.5637, 0.6185], ["O", 0.6891, 0.6545, 0.7703], ["O", 0.5847, 0.5088, 0.545], ["P", 0.2128, 0.2729, 0.7644], ["O", 0.4445, 0.6423, 0.4763], ["O", 0.8107, 0.2796, 0.9068], ["O", 0.4386, 0.0544, 0.5358], ["O", 0.3602, 0.2441, 0.4531], ["O", 0.5285, 0.4241, 0.4481], ["N", 0.2806, 0.3944, 0.5744], ["Si", 0.5547, 0.9724, 0.9477], ["P", 0.1513, 0.3086, 0.8699], ["O", 0.803, 0.806, 0.4577], ["Si", 0.5233, 0.1768, 0.5478], ["O", 0.5952, 0.9876, 0.6279], ["O", 0.1995, 0.568, 0.525], ["O", 0.5167, 0.9527, 0.8995], ["P", 0.1684, 0.9196, 0.9228], ["O", 0.6059, 0.8964, 0.5377], ["O", 0.4516, 0.0142, 0.7424], ["N", 0.4124, 0.4876, 0.8984], ["Si", 0.4634, 0.1554, 0.7606], ["N", 0.8945, 0.9345, 0.6614], ["O", 0.8516, 0.3681, 0.4342], ["Si", 0.0689, 0.0581, 0.8471], ["N", 0.2169, 0.6999, 0.4637], ["O", 0.497, 0.851, 0.9708], ["O", 0.6652, 0.4245, 0.7851], ["O", 0.3975, 0.3304, 0.9598], ["Si", 0.1947, 0.3201, 0.6723], ["O", 0.1537, 0.4624, 0.6692], ["O", 0.4508, 0.2359, 0.586], ["P", 0.1761, 0.5557, 0.4772], ["O", 0.6414, 0.6323, 0.4335], ["O", 0.1659, 0.0364, 0.9519], ["N", 0.582, 0.1803, 0.7896], ["P", 0.3558, 0.7544, 0.4773], ["P", 0.5873, 0.5439, 0.7877], ["P", 0.1733, 0.4847, 0.5661], ["O", 0.0004, 0.0746, 0.605], ["O", 0.3182, 0.1893, 0.7795], ["O", 0.0366, 0.5362, 0.4653], ["P", 0.5132, 0.4617, 0.8642], ["O", 0.8053, 0.9802, 0.5063], ["P", 0.6797, 0.4856, 0.5758], ["N", 0.3432, 0.8321, 0.6935], ["O", 0.8179, 0.9585, 0.5856], ["N", 0.5555, 0.5725, 0.8357], ["O", 0.9804, 0.9518, 0.4604], ["O", 0.5615, 0.79, 0.7222], ["O", 0.5267, 0.9776, 0.4701], ["O", 0.815, 0.493, 0.5581], ["P", 0.2028, 0.8118, 0.6957], ["O", 0.0626, 0.0011, 0.8019], ["O", 0.9637, 0.2878, 0.9636], ["O", 0.1535, 0.5813, 0.6005], ["P", 0.8908, 0.8759, 0.4884], ["Si", 0.4287, 0.8699, 0.7334], ["P", 0.672, 0.7077, 0.726], ["Si", 0.4736, 0.2932, 0.6759], ["O", 0.0503, 0.4313, 0.5527], ["N", 0.2235, 0.1589, 0.59], ["O", 0.8944, 0.9619, 0.7426], ["O", 0.7429, 0.2295, 0.9789], ["O", 0.1447, 0.1189, 0.4359], ["N", 0.2361, 0.5138, 0.9544], ["O", 0.5783, 0.1959, 0.6608], ["P", 0.1363, 0.1076, 0.6253], ["O", 0.5207, 0.2719, 0.5107], ["N", 0.6973, 0.0188, 0.7014], ["N", 0.383, 0.8361, 0.5155], ["N", 0.2997, 0.8741, 0.9161], ["O", 0.0126, 0.3383, 0.8725], ["O", 0.951, 0.7966, 0.5182], ["P", 0.314, 0.2702, 0.5977], ["O", 0.1855, 0.7812, 0.8225], ["O", 0.979, 0.7816, 0.7905], ["O", 0.6293, 0.6312, 0.9854], ["O", 0.0868, 0.8214, 0.9449], ["P", 0.3243, 0.4264, 0.9313], ["P", 0.2242, 0.5898, 0.6498], ["Si", 0.91, 0.3706, 0.5545], ["O", 0.0958, 0.2272, 0.6509], ["O", 0.0938, 0.9575, 0.8838], ["P", 0.3885, 0.915, 0.8789], ["O", 0.8844, 0.2772, 0.52], ["O", 0.5362, 0.4312, 0.6714], ["O", 0.0943, 0.5824, 0.7958], ["P", 0.8787, 0.0241, 0.6241], ["O", 0.4882, 0.553, 0.7571], ["O", 0.4503, 0.2557, 0.7222], ["P", 0.8235, 0.3069, 0.9531], ["Si", 0.8851, 0.2525, 0.8638], ["O", 0.2541, 0.464, 0.4563], ["O", 0.7936, 0.2805, 0.8276], ["O", 0.3217, 0.5976, 0.8166], ["P", 0.6601, 0.4962, 0.66], ["O", 0.1749, 0.003, 0.6507], ["O", 0.2093, 0.4076, 0.8432], ["O", 0.6789, 0.5925, 0.6969], ["O", 0.2263, 0.3193, 0.9103], ["N", 0.6137, 0.1905, 0.4374], ["P", 0.8158, 0.9365, 0.7029], ["O", 0.416, 0.7889, 0.8561], ["N", 0.3361, 0.2959, 0.6487], ["N", 0.5649, 0.3313, 0.8583], ["P", 0.486, 0.9368, 0.5146], ["N", 0.7836, 0.1391, 0.6362], ["O", 0.7914, 0.4476, 0.9581], ["O", 0.7849, 0.7871, 0.7135], ["N", 0.0332, 0.6376, 0.0027]]}, "structure_after_r2scan": {"lattice_angstrom": [[10.88, 0.0, 0.0], [0.0, 10.88, 0.0], [0.0, 0.0, 32.459]], "sites_fractional": [["Si", 0.0296, 0.0301, 0.4209], ["Si", 0.2499, 0.2166, 0.4188], ["Si", 0.9678, 0.464, 0.424], ["Si", 0.2497, 0.7499, 0.4117], ["Si", 0.5482, 0.045, 0.425], ["Si", 0.7478, 0.267, 0.4171], ["Si", 0.5055, 0.569, 0.437], ["Si", 0.739, 0.7388, 0.4184], ["Si", 0.1281, 0.3678, 0.3841], ["Si", 0.3849, 0.1093, 0.3776], ["Si", 0.1186, 0.8804, 0.3764], ["Si", 0.3826, 0.6159, 0.377], ["Si", 0.6407, 0.3682, 0.3666], ["Si", 0.8775, 0.1299, 0.3796], ["Si", 0.6335, 0.8882, 0.3805], ["Si", 0.8802, 0.6207, 0.3806], ["Si", 0.0035, 0.2536, 0.3368], ["Si", 0.253, 0.9966, 0.3345], ["Si", 0.998, 0.7479, 0.336], ["Si", 0.2478, 0.493, 0.3376], ["Si", 0.4952, 0.2468, 0.3348], ["Si", 0.7561, 0.0034, 0.3359], ["Si", 0.5027, 0.7571, 0.3374], ["Si", 0.7567, 0.5107, 0.3337], ["Si", 0.125, 0.125, 0.2933], ["Si", 0.375, 0.375, 0.2933], ["Si", 0.125, 0.625, 0.2933], ["Si", 0.375, 0.875, 0.2933], ["Si", 0.625, 0.125, 0.2933], ["Si", 0.875, 0.375, 0.2933], ["Si", 0.625, 0.625, 0.2933], ["Si", 0.875, 0.875, 0.2933], ["Si", 0.0, 0.0, 0.2514], ["Si", 0.25, 0.25, 0.2514], ["Si", 0.0, 0.5, 0.2514], ["Si", 0.25, 0.75, 0.2514], ["Si", 0.5, 0.0, 0.2514], ["Si", 0.75, 0.25, 0.2514], ["Si", 0.5, 0.5, 0.2514], ["Si", 0.75, 0.75, 0.2514], ["Si", 0.125, 0.375, 0.2095], ["Si", 0.375, 0.125, 0.2095], ["Si", 0.125, 0.875, 0.2095], ["Si", 0.375, 0.625, 0.2095], ["Si", 0.625, 0.375, 0.2095], ["Si", 0.875, 0.125, 0.2095], ["Si", 0.625, 0.875, 0.2095], ["Si", 0.875, 0.625, 0.2095], ["Si", 0.0, 0.25, 0.1676], ["Si", 0.25, 0.0, 0.1676], ["Si", 0.0, 0.75, 0.1676], ["Si", 0.25, 0.5, 0.1676], ["Si", 0.5, 0.25, 0.1676], ["Si", 0.75, 0.0, 0.1676], ["Si", 0.5, 0.75, 0.1676], ["Si", 0.75, 0.5, 0.1676], ["Si", 0.125, 0.125, 0.1257], ["Si", 0.375, 0.375, 0.1257], ["Si", 0.125, 0.625, 0.1257], ["Si", 0.375, 0.875, 0.1257], ["Si", 0.625, 0.125, 0.1257], ["Si", 0.875, 0.375, 0.1257], ["Si", 0.625, 0.625, 0.1257], ["Si", 0.875, 0.875, 0.1257], ["Si", 0.9904, 0.0065, 0.0854], ["Si", 0.2511, 0.2526, 0.0845], ["Si", 0.999, 0.4948, 0.0865], ["Si", 0.2491, 0.7603, 0.0827], ["Si", 0.4977, 0.0004, 0.0819], ["Si", 0.7411, 0.2519, 0.0807], ["Si", 0.489, 0.5018, 0.0798], ["Si", 0.7698, 0.7378, 0.084], ["Si", 0.1242, 0.3797, 0.0449], ["Si", 0.3616, 0.1281, 0.0388], ["Si", 0.1239, 0.898, 0.0437], ["Si", 0.3595, 0.6358, 0.037], ["Si", 0.6089, 0.3692, 0.0351], ["Si", 0.8627, 0.1173, 0.0397], ["Si", 0.6373, 0.8647, 0.0483], ["Si", 0.898, 0.6057, 0.0361], ["Si", 0.0198, 0.229, 0.009], ["Si", 0.1765, 0.0719, 0.0043], ["Si", 0.0235, 0.7943, 0.9917], ["Si", 0.1774, 0.5491, 0.0021], ["Si", 0.4748, 0.2363, 0.9903], ["Si", 0.7756, 0.9495, 0.0002], ["Si", 0.5298, 0.7405, 0.0034], ["Si", 0.7235, 0.5231, 0.9996], ["Si", 0.0073, 0.9032, 0.7678], ["Si", 0.7135, 0.9918, 0.5508], ["O", 0.9974, 0.6812, 0.8666], ["P", 0.0479, 0.7069, 0.826], ["Si", 0.7685, 0.298, 0.626], ["O", 0.3448, 0.0107, 0.8496], ["O", 0.8952, 0.3254, 0.6032], ["O", 0.929, 0.1153, 0.8624], ["O", 0.7426, 0.3932, 0.6664], ["O", 0.2374, 0.4165, 0.7676], ["N", 0.1306, 0.6984, 0.6709], ["O", 0.6597, 0.3433, 0.5934], ["O", 0.8814, 0.8447, 0.9894], ["N", 0.1021, 0.8578, 0.7324], ["O", 0.1822, 0.2579, 0.7192], ["P", 0.6399, 0.0757, 0.6607], ["Si", 0.6375, 0.2963, 0.8151], ["O", 0.0799, 0.2589, 0.7886], ["Si", 0.3208, 0.7474, 0.82], ["Si", 0.2052, 0.5051, 0.8057], ["Si", 0.4992, 0.2863, 0.4629], ["O", 0.6492, 0.1236, 0.5555], ["O", 0.1591, 0.1736, 0.8591], ["O", 0.3632, 0.8308, 0.4358], ["O", 0.7027, 0.974, 0.9566], ["O", 0.5085, 0.1112, 0.9633], ["O", 0.3756, 0.8107, 0.7802], ["N", 0.6513, 0.5663, 0.6193], ["O", 0.6761, 0.6562, 0.771], ["O", 0.5678, 0.5109, 0.5456], ["P", 0.1961, 0.2752, 0.7662], ["O", 0.4435, 0.6449, 0.4763], ["O", 0.8045, 0.2792, 0.9086], ["O", 0.4302, 0.0592, 0.5345], ["O", 0.3576, 0.2448, 0.4533], ["O", 0.525, 0.4258, 0.4475], ["N", 0.2595, 0.3908, 0.5753], ["Si", 0.5547, 0.9748, 0.948], ["P", 0.144, 0.3087, 0.8714], ["O", 0.7999, 0.8105, 0.458], ["Si", 0.514, 0.1811, 0.5487], ["O", 0.5817, 0.989, 0.6319], ["O", 0.1859, 0.5683, 0.5266], ["O", 0.5177, 0.9529, 0.8998], ["P", 0.1639, 0.9276, 0.9249], ["O", 0.5958, 0.8984, 0.5398], ["O", 0.4351, 0.0182, 0.7437], ["N", 0.4047, 0.4881, 0.8993], ["Si", 0.4477, 0.1594, 0.7622], ["N", 0.8804, 0.9397, 0.6645], ["O", 0.8522, 0.3699, 0.4346], ["Si", 0.0604, 0.0592, 0.8487], ["N", 0.2146, 0.6992, 0.4644], ["O", 0.4982, 0.8529, 0.9712], ["O", 0.6594, 0.4273, 0.7865], ["O", 0.3926, 0.3312, 0.9608], ["Si", 0.181, 0.3194, 0.674], ["O", 0.1402, 0.4619, 0.6713], ["O", 0.4344, 0.2371, 0.5858], ["P", 0.1706, 0.5564, 0.4787], ["O", 0.6393, 0.6341, 0.4327], ["O", 0.151, 0.0437, 0.9538], ["N", 0.568, 0.1865, 0.7904], ["P", 0.353, 0.7552, 0.4778], ["P", 0.5773, 0.544, 0.7883], ["P", 0.1532, 0.4817, 0.567], ["O", 0.9857, 0.0757, 0.6067], ["O", 0.3037, 0.1945, 0.7814], ["O", 0.0315, 0.5386, 0.4651], ["P", 0.5051, 0.4642, 0.865], ["O", 0.7959, 0.9787, 0.5088], ["P", 0.6619, 0.488, 0.5768], ["N", 0.3241, 0.831, 0.6974], ["O", 0.8042, 0.9582, 0.5885], ["N", 0.5445, 0.5748, 0.8359], ["O", 0.968, 0.9666, 0.4613], ["O", 0.5452, 0.7937, 0.7247], ["O", 0.5259, 0.976, 0.471], ["O", 0.7977, 0.4966, 0.5596], ["P", 0.1855, 0.8038, 0.699], ["O", 0.0545, 0.0013, 0.8035], ["O", 0.96, 0.2926, 0.9649], ["O", 0.1284, 0.5751, 0.6019], ["P", 0.8858, 0.8818, 0.4893], ["Si", 0.412, 0.8728, 0.7365], ["P", 0.6557, 0.7115, 0.7272], ["Si", 0.4588, 0.2949, 0.6774], ["O", 0.0321, 0.4311, 0.5507], ["N", 0.2094, 0.1553, 0.5916], ["O", 0.8806, 0.9611, 0.7459], ["O", 0.74, 0.234, 0.9812], ["O", 0.1417, 0.1208, 0.4359], ["N", 0.2316, 0.514, 0.9558], ["O", 0.5658, 0.1999, 0.6628], ["P", 0.1211, 0.1085, 0.6273], ["O", 0.5171, 0.2755, 0.5113], ["N", 0.6856, 0.026, 0.7048], ["N", 0.3765, 0.8391, 0.5153], ["N", 0.2993, 0.8929, 0.9193], ["O", 0.0052, 0.3382, 0.8739], ["O", 0.954, 0.8031, 0.517], ["P", 0.2979, 0.2681, 0.5985], ["O", 0.1735, 0.7818, 0.8261], ["O", 0.9637, 0.7834, 0.7966], ["O", 0.6271, 0.6332, 0.9853], ["O", 0.0894, 0.8235, 0.9469], ["P", 0.3184, 0.4264, 0.9325], ["P", 0.2072, 0.587, 0.6501], ["Si", 0.8902, 0.373, 0.5543], ["O", 0.0807, 0.2312, 0.6513], ["O", 0.0888, 0.9589, 0.8854], ["P", 0.3864, 0.9207, 0.8803], ["O", 0.8601, 0.2818, 0.5196], ["O", 0.52, 0.4338, 0.6725], ["O", 0.0788, 0.5834, 0.8007], ["P", 0.8647, 0.0271, 0.6267], ["O", 0.4783, 0.549, 0.7576], ["O", 0.4341, 0.2594, 0.7236], ["P", 0.8195, 0.3104, 0.9545], ["Si", 0.8769, 0.2529, 0.8652], ["O", 0.2485, 0.4634, 0.4584], ["O", 0.7851, 0.2795, 0.8289], ["O", 0.3104, 0.5993, 0.8172], ["P", 0.6428, 0.4996, 0.661], ["O", 0.157, 0.0071, 0.6543], ["O", 0.2021, 0.4066, 0.8443], ["O", 0.6613, 0.5984, 0.6971], ["O", 0.2201, 0.3203, 0.9115], ["N", 0.6112, 0.1921, 0.4381], ["P", 0.802, 0.9406, 0.706], ["O", 0.4033, 0.789, 0.8596], ["N", 0.3217, 0.2938, 0.6497], ["N", 0.5602, 0.3352, 0.8597], ["P", 0.4793, 0.9398, 0.5154], ["N", 0.7694, 0.1426, 0.638], ["O", 0.7875, 0.4511, 0.9584], ["O", 0.7681, 0.7913, 0.715], ["N", 0.0315, 0.6395, 0.0039]]}, "definitions": "The barrier for holes is the channel's valence edge less the insulator's, and that for electrons is the insulator's conduction edge less the channel's. By our own rule, the glass's valence edge passes over one filled level for every 20 anions, which in oxides usually puts it 0.2 to 0.7 eV under the highest, and with nitrogen can put it further. Its conduction edge passes over up to as many empty levels that are spread over fewer than ten atoms.", "notes_on_the_results": {"why_null": "Most of this design's stacks have no gap, so charge can cross their interfaces and pin the line-up. The mean barriers are left null, as are those of each stack with no gap."}, "run_times": ["r²SCAN and HSE06 on the channel's crystal in our DFT code (8 atoms): 26 s on 16 vCPUs (Intel Xeon).", "melt, quench and vibrations of the glass with PET-MAD, 6 runs (114 atoms): 2,068 to 2,422 s each on 4 vCPUs (AMD EPYC).", "r²SCAN relaxation of the glass in our DFT code, 4 runs (114 atoms): 486 to 1,021 s each on 16 vCPUs (AMD EPYC, Intel Xeon).", "levels of the glass in our DFT code, once with HSE06 and twice with dielectric-dependent PBE0, 4 runs (114 atoms): 433 to 533 s each on 16 vCPUs (Intel Xeon).", "r²SCAN relaxation of the glass in our DFT code, with no result, 2 runs: 834 to 1,367 s each on 16 vCPUs (AMD EPYC, Intel Xeon).", "melt and quench of the insulator on the channel with PET-MAD, 10 runs (226 atoms): 649 to 1,453 s each on 16 vCPUs (AMD EPYC, Intel Xeon).", "r²SCAN relaxation of the stack in our DFT code, 10 runs (226 atoms): 111 to 513 s each on 16 vCPUs (AMD EPYC, Intel Xeon)."]}